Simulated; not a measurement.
{"formula": "K2Pd2USe4", "space_group": "C2/m", "property": "altermagnetism and spin splitting", "method": {"name": "r²SCAN+rVV10", "program": "dft", "known_error": "Its classing of a given order agreed with a second analysis for all 137 antiferromagnets in our tests, so it is as sure as the calculated order and structure."}, "notes": ["The values leave out spin–orbit coupling.", "The remaining notes are on the crystal's structure and ground state.", "A partly filled 5f shell has several states in r²SCAN, and a calculation can end in one that is up to 0.1 eV per atom above the lowest, with another gap and another ranking of the magnetic orders. In our tests, r²SCAN's volumes for metals with moments on uranium ran from 4% too small to 7% too large.", "The moments on uranium are the spins alone, without the orbital moment, which opposes the spin and is usually as large or larger. The real moments on uranium, and their order, may be quite different, and in many such metals they vanish.", "DFT can miss strong correlation in the 5f bands of uranium, so the real states at the Fermi level may be quite different.", "r²SCAN+rVV10 can give a metal moments that are too large, or that the real one lacks, and can choose the wrong order."], "values": {"is_altermagnet": false, "largest_spin_moment_within_a_sphere_μB": 1.59}, "structure": {"cell": {"a": 14.83, "b": 4.089, "c": 7.804, "beta": 109.84}, "sites": [["K", "4i", 0.1343, 0, 0.5731], ["Pd", "4i", 0.3137, 0, -0.0051], ["U", "2a", 0, 0, 0], ["Se", "4i", 0.1953, 0, 0.1953], ["Se", "4i", 0.4858, 0, 0.2409]], "relaxed_in": "r²SCAN+rVV10", "starting_structure": "a calculated one from the Alexandria database"}, "ground_state": {"method": "r²SCAN+rVV10", "program": "dft", "energy_above_hull_meV_per_atom": 38, "magnetic_order": "antiferromagnetic"}, "notes_on_the_results": {"notes": ["In the calculated order, spins are opposed in all of the U–U pairs at 4.09 Å. The real crystal's pattern can be another.", "It isn't an altermagnet, since a translation takes one spin's atoms to the other's, which makes the two spins' bands the same at every k-point. None of the orders that were searched is one."]}}